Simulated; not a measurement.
{"formula": "La2Pt4InGa3", "space_group": "P-4m2", "property": "optical response and colour of a metal", "method": {"name": "r²SCAN", "program": "dft", "known_error": "In our tests on 21 metals, its reflectance near 633 nm missed the measured one by 4 percentage points in the median, but by 19 to 28 in copper, TiN and AuAl₂, and in an earlier test by 38 in VN."}, "notes": ["The spectrum is that of independent particles, without local fields or spin–orbit coupling. The free electrons' damping isn't calculated, but taken as 0.1 eV. The transitions between bands are smeared by 0.1 eV, and their lifetimes, which would smooth peaks and dips, are left out.", "A reflectance is a flat surface's at normal incidence, and the colour is that of its mirror reflection in daylight. They and ε are means over polarisations. The film is free-standing and has that mean ε, and the sunlight is AM1.5G. The sphere is far smaller than the wavelength, and a value for a range is a mean over photon energy.", "r²SCAN misplaces the f levels of La, so the transitions from or to them are unreliable.", "The lowest plasmon is taken as the first energy at which ε₁ rises through zero with an ε₂ under 2, or under 5 if that zero is sharp. The strongest peak of energy loss can lie far higher. Over 8 eV ε₁ often grazes zero, so the plasmon can be many eV wide, and another zero could have counted. Its energy hasn't been tested against measurement."], "structure": {"cell": {"a": 4.371, "c": 10.622}, "sites": [["La", "2g", 0, 0.5, 0.2434], ["Pt", "1a", 0, 0, 0], ["Pt", "1b", 0.5, 0.5, 0], ["Pt", "2g", 0, 0.5, 0.6453], ["In", "1c", 0.5, 0.5, 0.5], ["Ga", "1d", 0, 0, 0.5], ["Ga", "2g", 0, 0.5, 0.8787]], "relaxed_in": "r²SCAN", "starting_structure": "a calculated one from the Alexandria database"}, "values": {"unscreened_plasma_energy_of_free_electrons_eV": 4.46, "least_unscreened_plasma_energy_over_polarisations_eV": 2.85, "polarisation_of_plasmon_and_onset": "across c", "lowest_plasmon_eV": 12.9, "interband_onset_eV": null, "reflectance_percent": {"450 nm": 42, "550 nm": 54, "633 nm": 55, "650 nm": 55}, "permittivity_at_633_nm": {"ε1": -3.7, "ε2": 13}, "interband_ε2": {"0.5 eV": 85, "0.75 eV": 58, "1 eV": 37, "1.25 eV": 17, "1.5 eV": 15, "2 eV": 13, "3 eV": 9.2, "5 eV": 7.8}, "plasmonic_quality_−ε1/ε2_at_633_nm": 0.28, "colour_CIELAB": {"L*": 77, "a*": 1, "b*": 10, "C*": 10}, "sunlight_absorbed_by_an_opaque_piece_percent": 38, "daylight_through_a_10_nm_film_percent": 36, "width_of_hyperbolic_range_eV": 0.0, "absorption_of_a_small_sphere_in_water_um2_per_um3": {"400 to 700 nm": 23, "700 to 1350 nm": 6.2}, "mean_interband_ε2_from_800_to_2500_nm": 39}, "ground_state": {"method": "r²SCAN", "program": "dft", "energy_above_hull_meV_per_atom": 13, "magnetic_order": "none"}, "notes_on_the_results": {"notes": ["The free electrons' plasma energy is 4.46 eV (5.1 across c and 2.8 along c). The plasmon is given for light polarised across c, where the crystal conducts best. That polarisation's ε₁ first rises through zero at 3.85 eV, but with an ε₂ of 8.1 that is too damped to count as a plasmon. The lowest zero that is sharp, or has little loss, is the plasmon at 12.90 eV.", "For light polarised across c, the ε₂ of the transitions between bands is already over 1 at 0.3 eV, the lowest energy that is looked at, so no onset is given. A clear window, in which it stays under 1 just above the plasmon, is looked for only where the plasmon lies under 5 eV.", "At 633 nm, depending on the polarisation, it reflects 52% across c and 60% along c, a contrast of 8 points.", "The absorption of a small sphere of it in water has no strong, clear peak between 0.5 and 5 eV, but rises to 60 μm² per μm³ by 5 eV. The sphere's plasmon needs ε₁ near −3.5 and a small ε₂.", "From 2.73 eV to 3.85 eV, ε₁ is negative for one polarisation and positive for another, and that is the widest of several such stretches. But to count as hyperbolic it has to be larger in size than ε₂ in both, and no such range is 0.05 eV wide. Within that stretch it comes nearest at 2.78 eV, where ε is −1.5 + 11i across c and 0.87 + 5.8i along c."]}, "run_times": {"this_property": ["r²SCAN single point with independent-particle optics (10 atoms, 294 k-points, 147-point k-mesh for the optics, 181 bands, k·p interpolation between the k-points): 2.1 min on 4 vCPUs (AMD EPYC)."]}}